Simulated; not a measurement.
{"formula": "MgSO4·11H2O", "space_group": "P-1", "property": "relaxed structure and formation energy", "method": {"name": "r²SCAN+rVV10", "program": "dft", "known_error": "On molecular and organic crystals with hydrogen in our tests, none with a Hubbard U, it put 14 formation energies 0.1 eV per atom below their measured enthalpies, and made volumes 5% too small, on average. Its competing phases and elements may have used any of our builds. Put on one zero, their energies agreed within 0.13 meV per atom in nine of ten, but about one magnetic run in fifty ended in another state."}, "notes": ["A learned potential took the relaxation's first steps, and DFT finished it. No distortion of lower symmetry was looked for, except any that an order of spins or orbitals brings, so the crystal may be unstable against one.", "The hull is built from a list of measured and predicted phases of these elements, in the same method. Most of those were relaxed by a learned potential and then loosely by DFT, which in a few left the potential's cell as it was.", "The formation energy leaves out zero-point energy, which matters with so much hydrogen.", "The cohesive energy is relative to free atoms, and not to free molecules.", "A label such as Mg1 counts that element's sites, in the structure's order.", "The formation energy is relative to hcp Mg, H₂ molecules, orthorhombic S₈ and O₂ molecules.", "Our list of phases has no other structure of this formula, so none was compared.", "In a crystal of molecules, the gap in r²SCAN+rVV10 was typically 35 to 45% narrower than by G₀W₀ in our tests."], "structure": {"cell": {"a": 6.698, "b": 6.621, "c": 17.23, "alpha": 88.94, "beta": 89.66, "gamma": 62.07}, "sites": [["Mg", "1a", 0, 0, 0], ["Mg", "1b", 0, 0, 0.5], ["H", "2i", 0.0311, 0.5898, 0.2162], ["H", "2i", 0.0401, 0.0389, 0.6566], ["H", "2i", 0.0666, 0.7432, 0.7404], ["H", "2i", 0.0811, 0.91, 0.8426], ["H", "2i", 0.1224, 0.5833, 0.5708], ["H", "2i", 0.1299, 0.1909, 0.6124], ["H", "2i", 0.141, 0.2801, 0.4251], ["H", "2i", 0.1641, 0.0326, 0.2606], ["H", "2i", 0.2057, 0.6664, 0.1021], ["H", "2i", 0.2204, 0.2563, 0.974], ["H", "2i", 0.2381, 0.5659, 0.9209], ["H", "2i", 0.2639, 0.5874, 0.2318], ["H", "2i", 0.286, 0.1455, 0.0576], ["H", "2i", 0.283, 0.4001, 0.8541], ["H", "2i", 0.3044, 0.8735, 0.8841], ["H", "2i", 0.3401, 0.2992, 0.1582], ["H", "2i", 0.4065, 0.6855, 0.0633], ["H", "2i", 0.4015, 0.3806, 0.357], ["H", "2i", 0.4383, 0.8101, 0.5398], ["H", "2i", 0.4298, 0.1362, 0.3427], ["H", "2i", 0.4479, 0.7722, 0.4504], ["H", "2i", 0.4645, 0.0419, 0.1808], ["S", "2i", 0.4044, 0.3149, 0.7001], ["O", "2i", 0.001, 0.0909, 0.254], ["O", "2i", 0.0071, 0.2772, 0.4472], ["O", "2i", 0.0337, 0.1181, 0.6075], ["O", "2i", 0.1551, 0.8813, 0.8938], ["O", "2i", 0.1727, 0.5646, 0.1917], ["O", "2i", 0.1865, 0.1674, 0.0132], ["O", "2i", 0.208, 0.4339, 0.7528], ["O", "2i", 0.2513, 0.7134, 0.0536], ["O", "2i", 0.3089, 0.4029, 0.9098], ["O", "2i", 0.3235, 0.3158, 0.6204], ["O", "2i", 0.3446, 0.826, 0.4941], ["O", "2i", 0.3862, 0.2546, 0.3818], ["O", "2i", 0.441, 0.147, 0.1369], ["O", "2i", 0.4535, 0.5705, 0.2987], ["O", "2i", 0.4616, 0.9264, 0.272]], "relaxed_in": "r²SCAN+rVV10", "before_relaxation": {"source": "a calculated one from the Materials Project", "space_group": "P-1", "cell": {"a": 6.782, "b": 6.878, "c": 17.463, "alpha": 87.78, "beta": 89.36, "gamma": 62.73}, "sites": [["Mg", "1a", 0, 0, 0], ["Mg", "1b", 0, 0, 0.5], ["H", "2i", 0.0281, 0.583, 0.2148], ["H", "2i", 0.043, 0.0403, 0.6553], ["H", "2i", 0.063, 0.7494, 0.7404], ["H", "2i", 0.0784, 0.9123, 0.8434], ["H", "2i", 0.1168, 0.5953, 0.574], ["H", "2i", 0.1331, 0.1919, 0.6111], ["H", "2i", 0.1457, 0.2698, 0.4232], ["H", "2i", 0.1658, 0.0327, 0.2612], ["H", "2i", 0.1996, 0.6661, 0.1025], ["H", "2i", 0.2289, 0.2442, 0.9747], ["H", "2i", 0.2389, 0.5587, 0.9263], ["H", "2i", 0.2577, 0.5868, 0.2317], ["H", "2i", 0.2877, 0.1394, 0.0596], ["H", "2i", 0.2881, 0.4077, 0.8567], ["H", "2i", 0.3028, 0.8767, 0.8835], ["H", "2i", 0.3409, 0.2953, 0.1603], ["H", "2i", 0.4001, 0.6848, 0.0622], ["H", "2i", 0.41, 0.3693, 0.3544], ["H", "2i", 0.4358, 0.8102, 0.538], ["H", "2i", 0.4405, 0.129, 0.3441], ["H", "2i", 0.4446, 0.7669, 0.4491], ["H", "2i", 0.4634, 0.0439, 0.1836], ["S", "2i", 0.4063, 0.32, 0.7011], ["O", "2i", 0.0037, 0.0906, 0.2539], ["O", "2i", 0.0101, 0.2686, 0.4446], ["O", "2i", 0.0476, 0.1101, 0.6052], ["O", "2i", 0.1532, 0.8866, 0.8941], ["O", "2i", 0.1713, 0.5583, 0.1918], ["O", "2i", 0.196, 0.1545, 0.0137], ["O", "2i", 0.2187, 0.4368, 0.7556], ["O", "2i", 0.2433, 0.7164, 0.0541], ["O", "2i", 0.3128, 0.4035, 0.9128], ["O", "2i", 0.3165, 0.3316, 0.6226], ["O", "2i", 0.3428, 0.8268, 0.4922], ["O", "2i", 0.395, 0.2469, 0.3809], ["O", "2i", 0.439, 0.1484, 0.1397], ["O", "2i", 0.4418, 0.579, 0.2994], ["O", "2i", 0.4682, 0.917, 0.2727]]}}, "values": {"formation_energy_eV_per_atom": -1.245, "energy_above_hull_meV_per_atom": 2, "cohesive_energy_eV_per_atom": 3.78, "band_gap_eV": 5.76, "gap_is_direct": false, "least_direct_gap_eV": 5.8, "density_g_per_cm3": 1.57, "volume_Å3_per_atom": 8.65, "magnetic_order": "none", "dimensions_of_bonding": 0, "is_polar": false, "nearest_neighbours_Å": {"H–O": 0.97, "S–O": 1.47, "Mg–O": 2.04}, "neighbours": {"Mg1 and Mg2": "6 O at 2.04 to 2.08 Å [MgO₆ octahedron]", "H1, H2, H3, H4, H5, H6, H8, H11, H14, H17, H18, H20 and H21": "1 O at 0.97 to 0.98 Å, facing 1 O at 1.75 to 1.94 Å (O–H···O 153 to 180°)", "H7, H9, H10, H12, H13, H15, H16, H19 and H22": "1 O at 0.98 to 0.99 Å, facing 1 O at 1.68 to 1.74 Å (O–H···O 164 to 177°)", "S": "4 O (1 at 1.47, 1 at 1.48 and 2 at 1.49 Å)", "O1, O5, O9, O12 and O13": "2 H at 0.98 to 0.99 Å (103 to 107° apart)", "O2, O3, O4, O6, O8 and O11": "2 H at 0.97 to 0.99 Å (105 to 108° apart) and 1 Mg at 2.04 to 2.08 Å", "O7, O10, O14 and O15": "1 S at 1.47 to 1.49 Å"}, "lowest_mixture_of_other_formulas": [{"formula": "MgSO4·7H2O", "space_group": "P2_12_12_1", "share_of_atoms": 0.692, "formation_energy_eV_per_atom": -1.328, "structure_is_from": "the Materials Project"}, {"formula": "H2O", "space_group": "R-3", "share_of_atoms": 0.308, "formation_energy_eV_per_atom": -1.067, "structure_is_from": "the Materials Project"}], "energy_above_that_mixture_meV_per_atom": 2}, "measured": ["Measured: volume 8.99 Å³/atom (5 K, diffraction).", "Measured: volume 8.97 Å³/atom (110 K, diffraction).", "Measured: volume 9.06 Å³/atom (250 K, diffraction)."], "notes_on_the_results": {"notes": ["The strongest bonds, judged by their lengths, form separate MgO₆H₁₂, SO₄ and H₂O groups, and the shortest contact between those is H–O at 1.68 Å. Between atoms other than H it is O–O at 2.65 Å.", "The relaxed crystal is itself among the listed phases, one from the Materials Project, and the Materials Project or the COD lists a sample in its space group.", "No moments survive from a start with parallel spins.", "The band gap is indirect, from the zone-boundary point k = (0.5, 0.5, 0) to Γ. The least direct gap lies at Γ. Here k is in the reciprocal axes of the conventional cell."]}, "run_times": {"relaxation_and_ground_state": ["The learned potential PET-MAD, first guess at the structure, which DFT may not use (78 atoms): 37 s on 4 vCPUs (AMD EPYC).", "r²SCAN+rVV10 single point (78 atoms, 24 k-points, spin-polarised): 37 s on 16 vCPUs (Intel Xeon).", "r²SCAN+rVV10 relaxation, 2 runs (78 atoms): 36 s (24 k-points, 9 steps) and 41 s (72 k-points, 2 steps) on 16 vCPUs (Intel Xeon).", "r²SCAN+rVV10 single point with band energies, 2 runs (78 atoms, 24 k-points): 38 s (bands at 29 k-points) and 53 s (bands at 66 k-points) on 16 vCPUs (Intel Xeon).", "Together these used 57 vCPU-minutes."]}}